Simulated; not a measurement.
{"formula": "Ba2YNbO6", "space_group": "Fm-3m", "property": "surface energy and band edges", "of": {"face": "(1 1 1)", "termination": "half a plane of Y, with BaO3 at 1.27 Å beneath it as cut"}, "method": {"name": "r²SCAN on a slab, with HSE06 for the band edges that are marked so", "program": "dft", "known_error": "In our tests on ten faces, ionisation energies were on average 0.4 eV off in HSE06 and 0.8 in r²SCAN, and up to 1.1 and 1.7 too low (MgO), and seven faces' affinities 0.3 and 0.4 eV off on average, and up to 0.9 and 1.2; the surface energy is untested."}, "notes": ["The band edges are the crystal's own, and leave out the face's states in the gap.", "The cut leaves half of one plane on each side, and a face that ends in a whole plane can have very different values.", "The cut breaks 19.4 Ba–O (2.99 Å) and 9.7 Y–O (2.23 Å) bonds per nm², for the two new faces together.", "The slab is bare and stoichiometric. A learned potential (PET-OMat) chose its cut and starting positions, from which r²SCAN relaxed it, with its middle held. A reconstruction may have been missed.", "The remaining notes are on the crystal's structure and ground state.", "In a wide-gap oxide of Ti, V, Nb, Ta, Mo or W, the gap in r²SCAN is typically 0 to 15% below the measured edge of absorption, by our tests."], "caution": "Some of these results are doubtful; see the notes after them.", "values": {"surface_energy_J_per_m2": 1.57, "ionisation_energy_eV": 3.16, "electron_affinity_eV": -0.37, "ionisation_energy_hse06_eV": 3.75, "electron_affinity_hse06_eV": -0.75, "gap_at_face_eV": 2.07, "empty_surface_states_below_conduction_bottom_eV": 1.46, "tensile_surface_stress_averaged_over_directions_N_per_m": 0.3, "outer_atoms_move_out_from_slab_middle_A": {"Y": -0.19}}, "structure": {"cell": {"a": 8.46}, "sites": [["Ba", "8c", 0.25, 0.25, 0.25], ["Y", "4a", 0, 0, 0], ["Nb", "4b", 0.5, 0.5, 0.5], ["O", "24e", 0.2641, 0, 0]], "relaxed_in": "r²SCAN", "starting_structure": "a measured one from the Crystallography Open Database", "slab": {"atoms": 100, "thickness_A": 24.4, "surface_cell": {"a": 5.98, "b": 10.36, "gamma": 90.0}}}, "ground_state": {"method": "r²SCAN", "program": "dft", "energy_above_hull_meV_per_atom": 0, "magnetic_order": "none"}, "notes_on_the_results": {"notes": ["The lowest of the face's empty states lies only 1.09 eV under the vacuum level, and so may reach well outside the face."]}, "run_times": {"this_property": ["The learned potential PET-OMat, first guess at the structure, which DFT may not use (10 atoms): 7 s on 4 vCPUs (AMD EPYC).", "The learned potential PET-OMat, screening and relaxations of candidate slabs, 3 runs (at most 128 atoms): from 94 s (1 face) to 5.0 min (7 faces) on 16 vCPUs, summing to 8.4 min.", "r²SCAN single point, 6 runs (cell with vacuum): from 19 s (50 atoms, 16 k-points) to 55 s (100 atoms, 8 k-points) on 16 vCPUs (AMD EPYC), summing to 2.9 min.", "r²SCAN single point, 7 runs: from 9 s (10 atoms, 96 k-points) to 1.7 min (40 atoms, 6 k-points, cell with vacuum) on 4 vCPUs, summing to 5.9 min.", "r²SCAN relaxation in a fixed cell, 6 runs (cell with vacuum): from 13 s (30 atoms, 9 k-points, 5 steps) to 1.8 min (100 atoms, 6 k-points, 11 steps) on 16 vCPUs (AMD EPYC), summing to 4.1 min.", "r²SCAN single point with band energies, 3 runs (cell with vacuum): from 42 s (50 atoms, 16 k-points, bands at 17 k-points) to 2.1 min (100 atoms, 8 k-points, bands at 18 k-points) on 16 vCPUs (AMD EPYC), summing to 3.5 min.", "r²SCAN single point with band energies (10 atoms, 4×4×4 k-mesh, bands at 1 k-point): 6 s on 4 vCPUs (AMD EPYC).", "HSE06 single point (10 atoms, 4×4×4 k-mesh): 6 s on 16 vCPUs (AMD EPYC).", "HSE06 single point, 3 runs (cell with vacuum): from 4.0 min (30 atoms, 9 k-points) to 22 min (60 atoms, 6 k-points) on 16 vCPUs (AMD EPYC), summing to 33 min.", "Together these used 14 vCPU-hours.", "These runs were for 3 cuts of its faces together."]}}